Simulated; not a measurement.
{"formula": "Sc12Co6Ge", "space_group": "Im-3", "property": "magnetic ground state among collinear orders", "method": {"name": "r²SCAN", "program": "dft", "known_error": "On metals of V to Ni other than oxides and halides in our tests, it told rightly whether a magnet has a net moment or is an antiferromagnet in 82 of 96, made strong magnets' net moments 14% too large on average, and gave moments to 13 of 22 that have no magnetic order. Its competing phases and elements may have used any of our builds. Put on one zero, their energies agreed within 0.13 meV per atom in nine of ten, but about one magnetic run in fifty ended in another state."}, "notes": ["The moments are spins alone, and a site's is that within a sphere whose radius is about 0.4 of its atom's shortest bond.", "The polarisation is averaged over about 0.1 eV.", "Moments that are too large can reverse the polarisation's sign, as they do in iron.", "r²SCAN puts the magnetic metals Cr, Fe and Co too low in energy beside many of their compounds, so one that has been made can seem unstable, most of all where that element is among its competing phases.", "In our tests r²SCAN made most magnetic metals' net moments too large, a few by over half. A weak moment can be several times too large, and even a large one may not be real."], "caution": "Some of these results are doubtful; see the notes after them.", "structure": {"cell": {"a": 8.91}, "sites": [["Sc", "24g", 0, 0.197, 0.2939], ["Co", "12e", 0.1196, 0, 0.5], ["Ge", "2a", 0, 0, 0]], "relaxed_in": "r²SCAN", "starting_structure": "a calculated one from the Alexandria database"}, "values": {"magnetic_order": "ferrimagnetic", "kind_of_order_is_decided_in_this_method": true, "net_moment_μB_per_formula_unit": 0.48, "magnetisation_T": 0.016, "site_moments_μB": {"Sc": -0.13, "Co": 0.71}, "spin_polarisation_at_fermi_level_percent": 16, "list_of_orders": [{"order": "parallel spins on Co", "energy_meV_per_magnetic_atom": 0}, {"order": "spins opposed in 1/3 of the Co–Co pairs at 3.55 Å", "energy_meV_per_magnetic_atom": 8.6}, {"order": "no moments", "energy_meV_per_magnetic_atom": 15.3}, {"order": "spins opposed in all of the Co–Co pairs at 3.55 Å (0.2 μB on Co)", "energy_meV_per_magnetic_atom": 16.0}]}, "ground_state": {"method": "r²SCAN", "program": "dft", "energy_above_hull_meV_per_atom": 63}, "notes_on_the_results": {"notes": ["By their coarse meshes of k-points, the list's energies can be several meV off.", "The sites' moments are largely cancelled by an opposed spin that is spread over the other atoms and between them.", "This is the lowest state found from seven collinear starts. The list's distances and energies, per Co, are from rougher runs with fewer k-points, on the structure relaxed from parallel spins. With the two compared states relaxed and with the full k-points, the best other state whose large spins aren't parallel lies 7.1 meV per Co higher.", "It isn't a half-metal: the minority spin has a gap of 0.09 eV, but the Fermi level lies 0.11 eV below it."]}}